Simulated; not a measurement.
{"formula": "Sc2GaSi", "space_group": "P2_1/m", "property": "optical response and colour of a metal", "method": {"name": "r²SCAN", "program": "dft", "known_error": "In our tests on 21 metals, its reflectance near 633 nm missed the measured one by 4 percentage points in the median, but by 19 to 28 in copper, TiN and AuAl₂, and in an earlier test by 38 in VN."}, "notes": ["The spectrum is that of independent particles, without local fields or spin–orbit coupling. The free electrons' damping isn't calculated, but taken as 0.1 eV. The transitions between bands are smeared by 0.1 eV, and their lifetimes, which would smooth peaks and dips, are left out.", "A reflectance is a flat surface's at normal incidence, and the colour is that of its mirror reflection in daylight. They and ε are means over polarisations. The film is free-standing and has that mean ε, and the sunlight is AM1.5G. The sphere is far smaller than the wavelength, and a value for a range is a mean over photon energy. The dip is the lowest clear local minimum from 390 to 750 nm, and its place is only rough.", "The lowest plasmon is taken as the first energy at which ε₁ rises through zero with an ε₂ under 2, or under 5 if that zero is sharp. The strongest peak of energy loss can lie far higher. Over 8 eV ε₁ often grazes zero, so the plasmon can be many eV wide, and another zero could have counted. Its energy hasn't been tested against measurement."], "structure": {"cell": {"a": 5.404, "b": 3.763, "c": 7.852, "beta": 107.68}, "sites": [["Sc", "2e", 0.2004, 0.25, 0.4274], ["Sc", "2e", 0.7138, 0.25, 0.9337], ["Ga", "2e", 0.6252, 0.25, 0.291], ["Si", "2e", 0.1333, 0.25, 0.7907]], "relaxed_in": "r²SCAN", "starting_structure": "a calculated one from the Open Quantum Materials Database"}, "values": {"unscreened_plasma_energy_of_free_electrons_eV": 3.6, "least_unscreened_plasma_energy_over_polarisations_eV": 2.12, "polarisation_of_plasmon_and_onset": "in the direction in which the crystal conducts best", "lowest_plasmon_eV": 15.11, "interband_onset_eV": null, "reflectance_percent": {"450 nm": 44, "550 nm": 46, "633 nm": 42, "650 nm": 41}, "permittivity_at_633_nm": {"ε1": 7.1, "ε2": 13}, "dip_in_reflectance": {"wavelength_nm": 660, "reflectance_percent": 41}, "interband_ε2": {"0.5 eV": 28, "0.75 eV": 31, "1 eV": 19, "1.25 eV": 14, "1.5 eV": 14, "2 eV": 13, "3 eV": 13, "5 eV": 11}, "colour_CIELAB": {"L*": 73, "a*": -4, "b*": 1, "C*": 4}, "sunlight_absorbed_by_an_opaque_piece_percent": 51, "daylight_through_a_10_nm_film_percent": 29, "width_of_hyperbolic_range_eV": 0.0, "absorption_of_a_small_sphere_in_water_um2_per_um3": {"400 to 700 nm": 15, "700 to 1350 nm": 8.1}, "mean_interband_ε2_from_800_to_2500_nm": 21}, "ground_state": {"method": "r²SCAN", "program": "dft", "energy_above_hull_meV_per_atom": 0, "magnetic_order": "none"}, "notes_on_the_results": {"notes": ["The free electrons' plasma energy is 3.60 eV (5.1 along b, 2.9 at 19° from a and 2.1 at 37° from c). The plasmon is given for light polarised in the direction in which the crystal conducts best. That polarisation's ε₁ first rises through zero at 1.12 eV, but with an ε₂ of 11 that is too damped to count as a plasmon. The lowest zero that is sharp, or has little loss, is the plasmon at 15.11 eV.", "Up to 8 eV, the mean ε₂ of the transitions between bands has local peaks of 36 at 0.6 eV, 17 at 2.3 eV and 12 at 4.8 eV. For light polarised in the direction in which the crystal conducts best, the ε₂ of the transitions between bands is already over 1 at 0.3 eV, the lowest energy that is looked at, so no onset is given. A clear window, in which it stays under 1 just above the plasmon, is looked for only where the plasmon lies under 5 eV.", "At 633 nm, depending on the polarisation, the reflectance runs from 39 to 45%, a contrast of 6 points.", "The absorption of a small sphere of it in water has no strong, clear peak between 0.5 and 5 eV, but rises to 42 μm² per μm³ by 5 eV. The sphere's plasmon needs ε₁ near −3.5 and a small ε₂.", "From 0.38 eV to 1.31 eV, ε₁ is negative for one polarisation and positive for another, and that is the widest of several such stretches. But to count as hyperbolic it has to be larger in size than ε₂ in both, and no such range is 0.05 eV wide. Within that stretch it comes nearest at 0.84 eV, where ε is −17 + 11i along b and 12 + 26i at 40° from c."]}, "run_times": {"this_property": ["r²SCAN single point with independent-particle optics (8 atoms, 384 k-points, 192-point k-mesh for the optics, 107 bands, k·p interpolation between the k-points): 98 s on 4 vCPUs (AMD EPYC)."]}}